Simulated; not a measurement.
{"formula": "CaMg3(CO3)4", "space_group": "R32", "property": "point defect", "of": {"defect": "Li on Ca's site"}, "method": {"name": "DD-RSH-CAM supercell at one k-point, with the atoms held where r²SCAN left them after a search in PBEsol, and corrected for its size", "program": "VASP 6.6.1, with our DFT code for the band gap and the permittivities, and pydefect 0.10.1 for the correction", "known_error": "Four deep acceptors' levels were 0.4 to 1.2 eV deeper than measured."}, "notes": ["Charges from +1 to −1 were calculated, in a supercell of 80 atoms whose images lie 9.5 Å apart. There, at one mean-value k-point, away from Γ, VASP relaxed ten defect structures with PBEsol, and then, with r²SCAN, the best at each charge that the defect held. A relaxation stops, often at its first step in the second functional, once it is predicted to gain under 4 meV more in the first or 8 meV in the second, and that gain is counted. One that runs out of steps may have up to 50 meV left. The size correction (after Kumagai and Oba) uses a static permittivity of 7.8 to 8.5 by axis.", "Only the nearest neighbours are listed, so longer bonds may be left out.", "In our tests on nine oxides of Zn, Cd or main-group metals, DD-RSH-CAM's gap was always wider than the measured one, by 0.7 eV on average. So this gap may be too wide, and levels may lie nearer one edge or both than is given.", "The remaining notes are on the crystal's structure and ground state.", "The gap in r²SCAN is typically 20 to 30% too narrow, by our tests."], "caution": "Some of these results are doubtful; see the notes after them.", "values": {"host_band_gap_eV": 10.15, "stable_charges": [0, -1], "further_charges_may_be_stable": true, "transition_levels": [{"charges": "0/-1", "above_valence_band_eV": 2.61, "below_conduction_band_eV": 7.54}]}, "structure": {"cell": {"a": 9.507, "c": 7.773}, "sites": [["Ca", "3a", 0, 0, 0], ["Mg", "9d", 0.5438, 0, 0], ["C", "3b", 0, 0, 0.5], ["C", "9e", 0.4553, 0, 0.5], ["O", "9e", 0.5909, 0, 0.5], ["O", "9e", 0.8649, 0, 0.5], ["O", "18f", 0.0106, 0.2088, 0.1826]], "relaxed_in": "r²SCAN", "starting_structure": "a measured one from the Crystallography Open Database"}, "ground_state": {"method": "r²SCAN", "program": "our DFT code", "energy_above_hull_meV_per_atom": 5, "magnetic_order": "none"}, "notes_on_the_results": {"notes": ["VASP then ran DD-RSH-CAM on three of the defect's structures and on the perfect cell, with the atoms held. Those are the states that were stable in r²SCAN or might become so, and the hybrid hasn't tested any other charge. The valence-band top is the perfect cell's highest level, moved by r²SCAN's step from its k-point to the true top, and the gap of 10.1 eV is DD-RSH-CAM's by our DFT code. DD-RSH-CAM's share of exact exchange falls from 100% at short range to 38% at long range, which is the inverse of the crystal's electronic permittivity, and is half way between at 0.3 Å.", "As the Fermi level rises through the gap, the defect's charge goes from 0 to −1. (0/−1) lies 2.61 eV above the valence-band top and 7.54 eV below the conduction-band bottom. No positive state was found to be stable in the gap (but no starting structure put a second hole into the first one's distortion).", "Counting from the valence-band top, the study from r²SCAN's energies, in HSE06's gap of 7.0 eV, has (0/−1) at 1.78 eV. That puts (0/−1) 5.26 eV below HSE06's conduction-band bottom. That study's energy at a charge of 0 isn't plain r²SCAN's, whose self-interaction tends to spread a carrier. The trapped hole's energy is taken from its orbital, as calculated in the same structure without that carrier.", "At a charge of −1, it has 6 O at 2.34 to 2.40 Å, where Ca had 6 O at 2.40 Å. At a charge of 0, with one unpaired electron and 74% of the atoms' spin on one O, it has 3 O at 1.98 to 2.04 Å, where Ca had 6 O at 2.40 Å (of which 3 O are now 2.89 to 3.12 Å away), and lies 0.7 Å off the site.", "At a charge of 0, DD-RSH-CAM leaves a force of 3.2 eV/Å, net of any in the perfect cell, on an atom, so that state might gain up to some tenths of an eV by relaxing. With self-interaction taken out, the study in r²SCAN traps a hole 1.78 eV from the valence-band top, at a charge of 0. Methods can differ by half an eV or more on such a carrier, even on one structure."]}, "run_times": {"this_property": ["Our DFT code, r²SCAN DFPT permittivity and Born charges with their ground state (20 atoms, 54 k-points, further k-points of its own for the field's response): 8 s on 16 vCPUs (AMD EPYC).", "Our DFT code, RPA@r²SCAN dielectric matrix at one q-point with its ground state (20 atoms, 4 k-points, 846 empty bands, 150 eV screening cutoff): 14 s on 16 vCPUs (AMD EPYC).", "Our DFT code, DD-RSH-CAM single point (20 atoms, 3×3×3 k-mesh): 13 s on 16 vCPUs (AMD EPYC).", "Our DFT code, DD-RSH-CAM's screened stand-in single point with band energies (20 atoms, 3×3×3 k-mesh, bands at 4 k-points): 44 s on 16 vCPUs (AMD EPYC).", "Our DFT code, r²SCAN single point (20 atoms, 54 k-points): 12 s on 4 vCPUs (AMD EPYC).", "Our DFT code, HSE06 single point with band energies (20 atoms, 3×3×3 k-mesh, bands at 4 k-points): 36 s on 16 vCPUs (AMD EPYC).", "Our DFT code, r²SCAN single point with band energies (20 atoms, 100 k-points, bands at 4 k-points): 14 s on 4 vCPUs (AMD EPYC).", "Our DFT code, r²SCAN DFPT Γ-point phonons, permittivity and Born charges with their ground state (20 atoms, 54 k-points, further k-points of its own for the field's response): 31 s on 16 vCPUs (AMD EPYC).", "pydefect, finite-size charge corrections, 16 runs: 2 to 4 s each on 4 vCPUs, summing to 40 s.", "Its runs, timed or not, include those on the perfect crystal, and the semilocal search for the defect's structures."]}}